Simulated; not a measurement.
{"material": "amorphous SiO₂/largely crystalline HfO₂ with an oxide layer of 75% Tl and 25% Al", "family": "dipole layers between amorphous silica and largely crystalline hafnia", "design": {"dopant": "Al", "codopant": "Tl", "share": 75}, "added_cations_1e14_per_cm2": {"Al": 1.81, "Tl": 5.44}, "method": "Learned potentials made this structure. NEP89 quenched the two films, and PET-MAD relaxed them, and then, with every mass set to 25 u, melted the middle of the stack at 5000 K, held it at 3200 K for 4.5 ps, cooled it to 1400 K in 9 ps and then to 100 K, and relaxed it. r²SCAN at 500 eV (PAW, Γ point, dipole correction) then relaxed it for up to 12 steps, towards 0.12 eV/Å. Atoms tagged 0 stayed where the potentials put them, and those tagged 2 moved as one body. The undoped stacks' and crystalline oxides' values were calculated beforehand in the DFT code, with the same PAW files. A threshold shift is the vacuum step of a blank, which is the same stack with a layer of HfO₂, less this stack's.", "check_against_measurements": "This method missed its check: for six elements, differences between mean shifts were 0.32 V off, where 0.25 was allowed and predicting no change gives 0.44. That supports a large change's direction, and not its size. The other quantities are unchecked. Measured with Al alone, in other stacks: +40 mV for each 10¹⁴/cm² (Suarez-Segovia et al., IEEE Electron Device Letters), and +0.12 V for 0.56 nm of its oxide (Zheng et al., IEEE Transactions on Electron Devices, 2022). No measured shift was compared for Tl.", "limits": "There is no silicon channel, gate metal or fixed charge, and the layer was put at the interface by hand. The potentials have no explicit long-range electrostatics. PET-MAD's energies favour large dipoles more than r²SCAN's do, so it probably exaggerates differences between layers. The slab's free faces can set its gap. The melt's height is fixed by an assumed volume for each oxide, which the added thickness mostly repeats.", "note": "This is one small glass. Its step scatters from glass to glass by 0.6 to 1.2 V, depending on the layer, so only the mean of many is a prediction. A state's shares are as the DFT code divides it among the atoms, and another division would give other shares.", "zero_of_the_shifts": "The blank only adds HfO₂ to HfO₂, which should shift nothing, yet its vacuum step lies 0.26 ± 0.05 V from that of the stack with no layer, for an unknown cause. So the zero of these shifts is unsure by about that much, and those from the blank were mostly more negative than the measured ones.", "threshold_shift_of_all_cells_V": {"mean": -1.077, "standard_error": 0.091, "cells": 123, "mean_from_the_stack_with_no_layer": -0.815}, "r2SCAN": {"vacuum_step_hafnia_less_silica_eV": 0.11, "slab_gap_eV": 2.965, "highest_filled_state_shares": {"O": 0.64, "Si": 0.02, "Hf": 0.01, "Tl": 0.32, "Al": 0.01}, "lowest_empty_state_shares": {"O": 0.36, "Si": 0.08, "Hf": 0.01, "Tl": 0.56, "Al": 0.0}, "threshold_shift_V": -1.493, "largest_force_left_eV_per_angstrom": 0.096, "dopants": {"Al": {"effective_coordination_number": 3.93, "oxygen_bond_angstrom": 1.768, "share_of_its_oxygens_on_Si": 0.29, "share_of_its_oxygens_on_Hf": 0.71}, "Tl": {"effective_coordination_number": 2.86, "oxygen_bond_angstrom": 2.589, "share_of_its_oxygens_on_Si": 0.64, "share_of_its_oxygens_on_Hf": 0.57}}, "Si_O_Si_bridges": 42, "oxygens_on_one_Si": 11, "O_O_bonds": 0}, "structure_from_the_learned_potentials": {"cell_angstrom": [10.5, 10.5, 29.0], "elements": "O O O O O O O O Si O Si O O O Si O Si O O Si O Si O O Si Si Si O O O Si O O O Si O Si O O O Si O O O O O O O O Si Si Si Si O Si O O O O Si O O Si O Si O Si O O O Si Si Hf O O Hf Hf O O O O Hf O O O O O Hf O Hf O O O O Hf O O Hf O Hf O Hf O O O O O O Hf O O O O Hf Hf Hf O Hf O O Hf O O O Hf O Hf O O O Hf Hf O O Hf O Hf O O O Hf O Hf O O Tl Tl Tl O Tl Al Al O O Tl Tl O O", "tags": "00101010110110110010100000011110010101010110100010100010111100111010101121212222121221211112112121121212221122221211212211212212212211211112121111111111111111", "positions_angstrom": [[5.346, 7.885, 5.495], [6.791, 5.822, 5.895], [7.717, 7.248, 11.673], [0.037, 2.566, 6.711], [5.35, 5.8, 11.548], [3.437, 4.273, 8.13], [6.667, 7.709, 9.653], [1.665, 0.792, 5.742], [3.097, 9.004, 10.91], [5.752, 0.265, 9.92], [1.586, 2.216, 6.505], [7.369, 5.118, 9.993], [9.75, 7.757, 10.265], [2.336, 8.826, 7.241], [7.336, 0.604, 9.566], [1.772, 3.508, 9.988], [7.77, 0.373, 6.343], [4.191, 5.452, 5.871], [4.537, 1.14, 12.128], [1.474, 7.513, 7.717], [5.152, 10.159, 14.259], [8.383, 5.905, 6.165], [7.542, 0.557, 7.939], [5.347, 9.317, 7.691], [9.937, 8.491, 5.955], [5.214, 8.133, 8.806], [2.143, 9.734, 5.88], [6.956, 5.791, 17.871], [3.093, 0.007, 10.267], [4.042, 8.163, 9.882], [8.216, 8.223, 10.462], [5.153, 6.782, 7.89], [8.458, 3.424, 8.03], [3.396, 10.263, 16.219], [2.932, 2.97, 8.945], [3.858, 9.126, 12.319], [5.375, 6.476, 6.293], [8.326, 4.041, 16.409], [8.534, 5.994, 7.79], [1.62, 8.445, 11.275], [9.028, 3.075, 6.532], [5.814, 0.564, 16.591], [9.971, 4.78, 9.591], [8.937, 9.77, 6.044], [0.922, 5.831, 11.356], [9.098, 7.178, 5.418], [3.725, 9.862, 5.439], [1.899, 6.135, 6.938], [7.858, 1.844, 10.389], [8.52, 4.809, 8.9], [4.944, 9.91, 15.866], [2.922, 4.879, 6.699], [5.168, 9.394, 6.062], [10.449, 7.977, 7.409], [7.047, 5.032, 16.313], [0.84, 8.941, 5.176], [8.142, 9.777, 10.195], [10.382, 3.465, 11.908], [4.585, 9.052, 18.995], [2.462, 0.904, 15.477], [6.382, 10.398, 5.629], [2.355, 1.893, 7.891], [0.769, 7.234, 10.583], [4.168, 2.364, 9.786], [4.0, 10.497, 13.192], [8.192, 1.866, 5.835], [4.41, 0.954, 10.509], [2.261, 3.598, 5.907], [1.605, 7.089, 9.226], [8.988, 4.465, 5.68], [0.532, 4.312, 10.744], [6.614, 6.301, 10.845], [4.013, 2.433, 23.399], [1.619, 9.472, 18.218], [2.724, 4.186, 23.769], [5.826, 7.708, 18.185], [1.347, 4.185, 22.299], [0.225, 9.435, 22.003], [8.005, 5.928, 21.809], [8.0, 9.43, 21.808], [9.673, 9.332, 17.941], [4.01, 9.433, 23.4], [1.53, 0.758, 20.107], [5.478, 5.934, 22.001], [5.164, 7.683, 23.82], [9.273, 3.998, 19.542], [2.751, 9.433, 21.817], [5.438, 4.244, 18.699], [3.197, 2.328, 15.427], [10.093, 3.935, 17.567], [5.632, 4.159, 16.451], [7.969, 7.682, 23.761], [7.094, 6.011, 15.086], [6.868, 4.321, 20.176], [1.347, 7.686, 22.301], [9.535, 7.633, 19.919], [2.719, 0.683, 23.771], [2.83, 9.64, 19.725], [3.224, 5.278, 15.668], [4.015, 5.933, 23.397], [0.561, 4.565, 15.982], [6.598, 4.185, 22.294], [1.792, 5.983, 18.075], [10.41, 7.686, 23.824], [5.166, 4.184, 23.822], [2.721, 7.686, 23.773], [9.402, 0.63, 19.836], [4.094, 4.114, 20.183], [9.258, 9.433, 23.392], [2.755, 5.937, 21.816], [0.228, 2.436, 22.003], [5.474, 9.435, 22.004], [3.936, 0.955, 19.441], [9.26, 2.434, 23.393], [5.685, 0.477, 18.606], [0.293, 0.651, 18.226], [5.161, 0.684, 23.824], [2.658, 2.628, 19.583], [7.968, 0.686, 23.757], [10.408, 0.684, 23.821], [0.442, 7.658, 18.27], [7.036, 9.396, 18.226], [7.971, 4.187, 23.77], [6.929, 7.53, 20.013], [6.591, 0.685, 22.292], [8.002, 2.442, 21.809], [8.414, 9.334, 19.672], [0.23, 5.936, 22.008], [10.412, 4.183, 23.823], [1.119, 2.564, 18.226], [1.345, 0.685, 22.299], [9.26, 5.932, 23.395], [0.976, 0.742, 16.099], [0.891, 7.43, 16.231], [6.594, 7.685, 22.291], [3.711, 3.354, 17.915], [2.838, 5.781, 19.749], [4.541, 6.198, 18.701], [1.876, 7.68, 20.085], [2.753, 2.431, 21.817], [8.363, 5.891, 19.643], [5.475, 2.435, 22.004], [8.174, 2.311, 19.645], [6.892, 0.563, 20.218], [2.576, 0.376, 13.871], [6.785, 3.208, 12.111], [10.348, 9.122, 14.988], [10.094, 1.179, 11.784], [9.652, 5.976, 18.046], [7.972, 1.592, 15.593], [3.84, 3.744, 16.19], [1.716, 5.852, 16.284], [1.552, 4.261, 20.221], [9.181, 1.984, 17.745], [4.843, 6.698, 14.112], [9.532, 5.391, 14.086], [5.308, 8.412, 16.34], [6.462, 2.396, 18.513]]}, "structure_after_r2SCAN": {"cell_angstrom": [10.5, 10.5, 29.0], "elements": "O O O O O O O O Si O Si O O O Si O Si O O Si O Si O O Si Si Si O O O Si O O O Si O Si O O O Si O O O O O O O O Si Si Si Si O Si O O O O Si O O Si O Si O Si O O O Si Si Hf O O Hf Hf O O O O Hf O O O O O Hf O Hf O O O O Hf O O Hf O Hf O Hf O O O O O O Hf O O O O Hf Hf Hf O Hf O O Hf O O O Hf O Hf O O O Hf Hf O O Hf O Hf O O O Hf O Hf O O Tl Tl Tl O Tl Al Al O O Tl Tl O O", "tags": "00101010110110110010100000011110010101010110100010100010111100111010101121212222121221211112112121121212221122221211212211212212212211211112121111111111111111", "positions_angstrom": [[5.346, 7.885, 5.495], [6.791, 5.822, 5.895], [7.79, 7.186, 11.607], [0.037, 2.566, 6.711], [5.286, 5.976, 11.472], [3.437, 4.273, 8.13], [6.714, 7.712, 9.603], [1.665, 0.792, 5.742], [3.268, 9.036, 11.081], [5.828, 0.35, 9.892], [1.586, 2.216, 6.505], [7.353, 5.095, 9.975], [9.88, 7.837, 10.347], [2.336, 8.826, 7.241], [7.421, 0.606, 9.574], [1.735, 3.492, 9.954], [7.77, 0.373, 6.343], [4.191, 5.452, 5.871], [4.843, 1.189, 12.164], [1.474, 7.513, 7.717], [5.671, 10.246, 14.274], [8.383, 5.905, 6.165], [7.542, 0.557, 7.939], [5.347, 9.317, 7.691], [9.937, 8.491, 5.955], [5.214, 8.133, 8.806], [2.143, 9.734, 5.88], [7.814, 6.028, 17.984], [3.207, 0.048, 10.458], [4.114, 8.229, 9.94], [8.3, 8.198, 10.447], [5.153, 6.782, 7.89], [8.458, 3.424, 8.03], [4.149, 10.523, 16.375], [2.932, 2.97, 8.945], [4.079, 9.19, 12.466], [5.375, 6.476, 6.293], [9.18, 4.291, 16.538], [8.534, 5.994, 7.79], [1.807, 8.397, 11.393], [9.028, 3.075, 6.532], [6.595, 0.75, 16.605], [9.968, 4.822, 9.588], [8.937, 9.77, 6.044], [0.999, 5.818, 11.329], [9.098, 7.178, 5.418], [3.725, 9.862, 5.439], [1.899, 6.135, 6.938], [8.08, 1.8, 10.367], [8.52, 4.809, 8.9], [5.659, 10.118, 15.929], [2.922, 4.879, 6.699], [5.168, 9.394, 6.062], [10.449, 7.977, 7.409], [7.886, 5.266, 16.447], [0.84, 8.941, 5.176], [8.189, 9.748, 10.179], [10.35, 3.446, 11.846], [5.457, 9.294, 19.105], [3.189, 1.157, 15.663], [6.382, 10.398, 5.629], [2.355, 1.893, 7.891], [0.895, 7.269, 10.637], [4.149, 2.383, 9.815], [4.424, 10.569, 13.297], [8.192, 1.866, 5.835], [4.527, 1.022, 10.582], [2.261, 3.598, 5.907], [1.656, 7.155, 9.234], [8.988, 4.465, 5.68], [0.535, 4.335, 10.728], [6.606, 6.319, 10.793], [4.917, 2.674, 23.527], [2.47, 9.711, 18.378], [3.628, 4.427, 23.897], [6.675, 7.956, 18.277], [2.252, 4.426, 22.428], [1.13, 9.676, 22.131], [8.909, 6.169, 21.937], [8.904, 9.671, 21.936], [10.522, 9.574, 18.08], [4.914, 9.674, 23.528], [2.417, 1.001, 20.249], [6.383, 6.175, 22.13], [6.068, 7.924, 23.949], [10.133, 4.234, 19.682], [3.656, 9.674, 21.945], [6.299, 4.482, 18.822], [3.959, 2.563, 15.56], [10.955, 4.164, 17.729], [6.47, 4.396, 16.557], [8.874, 7.923, 23.889], [7.94, 6.266, 15.232], [7.738, 4.548, 20.29], [2.251, 7.927, 22.429], [10.399, 7.884, 20.054], [3.623, 0.924, 23.899], [3.712, 9.885, 19.858], [4.062, 5.529, 15.781], [4.92, 6.174, 23.525], [1.418, 4.811, 16.146], [7.503, 4.426, 22.422], [2.678, 6.257, 18.203], [11.314, 7.927, 23.953], [6.07, 4.425, 23.95], [3.626, 7.927, 23.901], [10.254, 0.873, 19.993], [4.978, 4.341, 20.307], [10.162, 9.674, 23.52], [3.659, 6.178, 21.944], [1.132, 2.677, 22.131], [6.378, 9.676, 22.132], [4.802, 1.191, 19.509], [10.164, 2.675, 23.521], [6.543, 0.721, 18.658], [1.148, 0.891, 18.416], [6.066, 0.926, 23.952], [3.534, 2.865, 19.721], [8.872, 0.927, 23.885], [11.312, 0.925, 23.949], [1.311, 7.904, 18.438], [7.89, 9.638, 18.294], [8.875, 4.428, 23.898], [7.802, 7.787, 20.112], [7.495, 0.926, 22.42], [8.906, 2.683, 21.937], [9.25, 9.574, 19.787], [1.135, 6.177, 22.136], [11.317, 4.424, 23.951], [1.966, 2.805, 18.393], [2.249, 0.926, 22.427], [10.164, 6.173, 23.523], [1.725, 1.013, 16.33], [1.697, 7.673, 16.371], [7.498, 7.926, 22.419], [4.544, 3.62, 18.035], [3.723, 6.026, 19.882], [5.426, 6.441, 18.846], [2.754, 7.918, 20.22], [3.658, 2.672, 21.946], [9.23, 6.137, 19.778], [6.38, 2.676, 22.132], [9.015, 2.55, 19.776], [7.735, 0.79, 20.308], [3.11, 0.563, 14.091], [7.634, 3.268, 12.253], [11.022, 9.392, 15.284], [10.474, 1.119, 11.379], [10.523, 6.206, 18.197], [8.828, 1.871, 15.762], [4.654, 3.979, 16.311], [2.56, 6.111, 16.426], [2.439, 4.513, 20.342], [10.02, 2.226, 17.896], [5.632, 6.883, 14.243], [10.32, 5.773, 14.39], [6.054, 8.629, 16.429], [7.321, 2.627, 18.592]]}, "run_times": ["melt and quench of 2 cells with the learned potential PET-MAD, 64 runs (158 atoms): 2,006 to 5,754 s each on 4 vCPUs (AMD EPYC, Intel Xeon).", "r²SCAN relaxation, 123 runs (158 atoms): 98 to 1,261 s each on 16 vCPUs (AMD EPYC, Intel Xeon).", "HSE06 single point, 4 runs (158 atoms): 378 to 661 s each on 16 vCPUs (AMD EPYC, Intel Xeon)."]}